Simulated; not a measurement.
{"formula": "YSeS", "space_group": "Immm", "property": "infrared spectrum", "method": {"name": "r²SCAN, from the harmonic vibrations at Γ and the Born charges", "program": "dft", "known_error": "In our tests of r²SCAN on 200 measured infrared and Raman lines of 41 crystals, half of the frequencies were within 1.6% and nine in ten within 7%, soft ones worst, but no intensity was compared with a measurement."}, "notes": ["Only a few kinds of bond are examined in naming a mode's motion, so it may also stretch others.", "The lines are at their harmonic, transverse frequencies, and a negative one is imaginary. Stability away from Γ wasn't calculated. Intensities are areas, averaged over directions and for a mole of the formula as it's written. A relative one has the largest as 100, and is null where symmetry forbids the line. Brackets give the direction of the field that is absorbed. Only the main shares of the kinetic energy are given."], "caution": "Some of these results are doubtful; see the notes after them.", "structure": {"cell": {"a": 4.036, "b": 5.431, "c": 13.13}, "sites": [["Y", "4i", 0, 0, 0.3449], ["Se", "4g", 0, 0.2801, 0], ["S", "4j", 0.5, 0, 0.2116]], "relaxed_in": "r²SCAN", "starting_structure": "a calculated one from the Alexandria database"}, "values": {"infrared_active_lines": 6, "strongest_line_cm-1": null, "as_calculated_for_the_unstable_structure": {"strongest_line_cm-1": 217, "its_intensity_km_per_mol": 368, "total_intensity_km_per_mol": 1162, "highest_polar_longitudinal_frequency_cm-1": 319, "lines": [{"frequency_cm-1": -96, "symmetry": "B1g", "relative_intensity": null, "raman_active": true, "kinetic_energy": "Se 100%"}, {"frequency_cm-1": 27, "symmetry": "B3g", "relative_intensity": null, "raman_active": true, "kinetic_energy": "Se 99%"}, {"frequency_cm-1": 86, "symmetry": "B3u (∥ a)", "relative_intensity": 30, "raman_active": false, "kinetic_energy": "Se 60%, Y 34%"}, {"frequency_cm-1": 102, "symmetry": "B3g", "relative_intensity": null, "raman_active": true, "kinetic_energy": "Y 96%"}, {"frequency_cm-1": 105, "symmetry": "B2g", "relative_intensity": null, "raman_active": true, "kinetic_energy": "Y 90%"}, {"frequency_cm-1": 108, "symmetry": "B2u (∥ b)", "relative_intensity": 0, "raman_active": false, "kinetic_energy": "Se 60%, Y 28%"}, {"frequency_cm-1": 126, "symmetry": "B1u (∥ c)", "relative_intensity": 29, "raman_active": false, "kinetic_energy": "Se 58%, Y 40%"}, {"frequency_cm-1": 175, "symmetry": "Ag", "relative_intensity": null, "raman_active": true, "kinetic_energy": "Y 77%, S 22%"}, {"frequency_cm-1": 217, "symmetry": "B2u (∥ b)", "relative_intensity": 100, "raman_active": false, "kinetic_energy": "S 72%, Y 28%"}, {"frequency_cm-1": 240, "symmetry": "B3u (∥ a)", "relative_intensity": 97, "raman_active": false, "kinetic_energy": "S 78%, Y 21%"}, {"frequency_cm-1": 261, "symmetry": "Ag", "relative_intensity": null, "raman_active": true, "kinetic_energy": "S 78%, Y 22%"}, {"frequency_cm-1": 263, "symmetry": "B2g", "relative_intensity": null, "raman_active": true, "kinetic_energy": "S 90%"}, {"frequency_cm-1": 273, "symmetry": "B1u (∥ c)", "relative_intensity": 59, "raman_active": false, "kinetic_energy": "S 82%, Y 16%"}, {"frequency_cm-1": 281, "symmetry": "Ag", "relative_intensity": null, "raman_active": true, "kinetic_energy": "Se 99%", "motion": "stretches Se–Se"}, {"frequency_cm-1": 284, "symmetry": "B3g", "relative_intensity": null, "raman_active": true, "kinetic_energy": "S 97%"}]}}, "ground_state": {"method": "r²SCAN", "program": "dft", "energy_above_hull_meV_per_atom": 16, "magnetic_order": "none"}, "notes_on_the_results": {"notes": ["By symmetry, the optical modes are 3Ag + B1g + 2B2g + 3B3g, seen in Raman spectra alone; and 2B1u + 2B2u + 2B3u, seen in infrared spectra alone.", "The second strongest line, at 240 cm⁻¹, is 97% as strong as the strongest, so a small error could make them change places. No line or strength counts as a value, since the structure is unstable.", "The Born charges, as means over directions and each element's atoms, are 3.83 for Y, −1.30 for Se and −2.53 for S. A line's dipole needn't follow from the mean Born charges, since their principal values run from −1.91 to −0.40 for Se.", "An imaginary frequency means that in r²SCAN the crystal would distort along that vibration. Moving the atoms along the vibration at 96i cm⁻¹ would lower the space group to C2/m.", "The remaining notes are on the crystal's structure and ground state.", "An estimate puts this formula's other structure higher. It rests on a stored DFT result in the DFT code's r²SCAN+rVV10, shifted by a fit to the scale of the DFT code's r²SCAN. Only the shift depends on a structure that a learned potential relaxed.", "At its size, the gap in r²SCAN is typically 20 to 40% too narrow, by our tests, and can be under half the real one."]}, "run_times": {"this_property": ["r²SCAN DFPT Γ-point phonons, permittivity and Born charges with their ground state (6 atoms, 200 k-points, 1,600-point k-mesh for the density and further k-points of its own for the field's response): 44 s on 16 vCPUs (AMD EPYC)."]}}